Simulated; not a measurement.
{"series": "Core levels after adsorption of ethyl compounds, EtX, on hydroxylated wurtzite ZnO(0001), with 5.6 bridging OH per nm²", "what_changes": "the head group X", "about": "These values are gathered from the members' own records, and the series may have further members that aren't given here. A pair of members is compared in the methods that have both. The methods disagree on it if two put it in opposite orders, each by more than any stated margin, and it's otherwise too close to tell if one is within that margin. Signs are counted likewise. A percentage is null where the mean size is within the margin. Agreement between methods doesn't show that they're right.", "quantities": [{"quantity": "shift of the named atom's line from the free molecule's, in eV", "methods_and_checks": ["Plane-wave PAW DFT in VASP 6.6.1, as the difference of total energies with and without a core hole, corrected on a surface for the hole's periodic images. Each functional takes the same structure, which r²SCAN+rVV10 in our DFT code relaxed, mostly from a learned potential's proposal. Each element's binding energies are tied to one measured line, so the functionals' agreement on their size shows little, and it's their changes between members that test them. The runs have a frozen core, and on our test molecules r²SCAN's 2p shifts of Al, Si, P and S were on average 6 to 7% larger than all-electron PySCF's, by up to 0.6 eV, and some metals' were off by as large a share or more. A small shift whose initial- and final-state parts nearly cancel can be off by a larger one. A member with unlike atoms of an element gives the sort that its note names. Unless the quantity names an element, that atom can be of another element from one member to the next, as the one that binds comes first. Outside metals each face has its own zero, its vacuum level, so a change of binding energy between faces includes that of their potentials, and spectra wouldn't show it as it stands. Members can differ in their site and coverage, and their own records have the known errors."], "members": [{"member": "EtOH", "note": "1s of O in EtOH, bonded to H and C, and to Zn of the surface; counted from free EtOH's O bonded to H and C; its own record has a doubt", "r²SCAN": -3.22, "HSE06": -3.26, "PBEsol": -3.2}, {"member": "EtSH", "note": "2p3/2 of S in EtSH, bonded to H and C, and to Zn of the surface; counted from free EtSH's S bonded to H and C; its own record has a doubt; its sort is unchecked against measurements", "r²SCAN": -1.85, "HSE06": -1.8, "PBEsol": -1.94}], "agreement": {"margin": 0.1, "all methods": {"on_each_member's_sign": {"agree": 2, "disagree": 0}, "on_each_pair's_order": {"agree": 1, "disagree": 0}}, "HSE06 against r²SCAN": {"on_each_member's_sign": {"agree": 2, "disagree": 0}, "on_each_pair's_order": {"agree": 1, "disagree": 0}, "mean_difference": 0.005, "mean_absolute_difference_as_percent_of_the_mean_size": 1.8, "mean_absolute_difference_in_changes_between_members_as_percent_of_their_mean_size": 6.6}, "PBEsol against r²SCAN": {"on_each_member's_sign": {"agree": 2, "disagree": 0}, "on_each_pair's_order": {"agree": 1, "disagree": 0}, "mean_difference": -0.035, "mean_absolute_difference_as_percent_of_the_mean_size": 2.2, "mean_absolute_difference_in_changes_between_members_as_percent_of_their_mean_size": 8.0}}}, {"quantity": "C 1s binding energy from the clean face's vacuum level, in eV", "methods_and_checks": ["Plane-wave PAW DFT in VASP 6.6.1, as the difference of total energies with and without a core hole, corrected on a surface for the hole's periodic images. Each functional takes the same structure, which r²SCAN+rVV10 in our DFT code relaxed, mostly from a learned potential's proposal. Each element's binding energies are tied to one measured line, so the functionals' agreement on their size shows little, and it's their changes between members that test them. The runs have a frozen core, and on our test molecules r²SCAN's 2p shifts of Al, Si, P and S were on average 6 to 7% larger than all-electron PySCF's, by up to 0.6 eV, and some metals' were off by as large a share or more. A small shift whose initial- and final-state parts nearly cancel can be off by a larger one. A member with unlike atoms of an element gives the sort that its note names. Unless the quantity names an element, that atom can be of another element from one member to the next, as the one that binds comes first. Outside metals each face has its own zero, its vacuum level, so a change of binding energy between faces includes that of their potentials, and spectra wouldn't show it as it stands. Members can differ in their site and coverage, and their own records have the known errors."], "members": [{"member": "EtOH", "note": "1s of C in EtOH, bonded to 2 H, O and C; its own record has a doubt", "r²SCAN": 290.07, "HSE06": 290.12, "PBEsol": 290.02}, {"member": "EtSH", "note": "1s of C in EtSH, bonded to 2 H, C and S; its own record has a doubt; its sort is unchecked against measurements", "r²SCAN": 289.42, "HSE06": 289.5, "PBEsol": 289.36}], "agreement": {"margin": 0.1, "all methods": {"on_each_member's_sign": {"agree": 2, "disagree": 0}, "on_each_pair's_order": {"agree": 1, "disagree": 0}}, "HSE06 against r²SCAN": {"on_each_member's_sign": {"agree": 2, "disagree": 0}, "on_each_pair's_order": {"agree": 1, "disagree": 0}, "mean_difference": 0.065, "mean_absolute_difference_as_percent_of_the_mean_size": 0.0, "mean_absolute_difference_in_changes_between_members_as_percent_of_their_mean_size": 4.6}, "PBEsol against r²SCAN": {"on_each_member's_sign": {"agree": 2, "disagree": 0}, "on_each_pair's_order": {"agree": 1, "disagree": 0}, "mean_difference": -0.055, "mean_absolute_difference_as_percent_of_the_mean_size": 0.0, "mean_absolute_difference_in_changes_between_members_as_percent_of_their_mean_size": 1.5}}}, {"quantity": "shift from the substrate's own line, of a surface atom that the species has changed, in eV", "methods_and_checks": ["Plane-wave PAW DFT in VASP 6.6.1, as the difference of total energies with and without a core hole, corrected on a surface for the hole's periodic images. Each functional takes the same structure, which r²SCAN+rVV10 in our DFT code relaxed, mostly from a learned potential's proposal. Each element's binding energies are tied to one measured line, so the functionals' agreement on their size shows little, and it's their changes between members that test them. The runs have a frozen core, and on our test molecules r²SCAN's 2p shifts of Al, Si, P and S were on average 6 to 7% larger than all-electron PySCF's, by up to 0.6 eV, and some metals' were off by as large a share or more. A small shift whose initial- and final-state parts nearly cancel can be off by a larger one. A member with unlike atoms of an element gives the sort that its note names. Unless the quantity names an element, that atom can be of another element from one member to the next, as the one that binds comes first. Outside metals each face has its own zero, its vacuum level, so a change of binding energy between faces includes that of their potentials, and spectra wouldn't show it as it stands. Members can differ in their site and coverage, and their own records have the known errors."], "members": [{"member": "EtOH", "note": "2p3/2 of surface Zn bonded to 3 O, and to O of the species; its own record has a doubt. Its polar slab has a field that, by a PBEsol test of one ending, lowers the top's lines against the substrate's own by roughly 0.2 eV, which can be most of a shift.", "r²SCAN": 0.46, "HSE06": 0.52, "PBEsol": 0.4}, {"member": "EtSH", "note": "2p3/2 of surface Zn bonded to 3 O, and to S of the species; its own record has a doubt; its sort is unchecked against measurements. Its polar slab has a field that, by a PBEsol test of one ending, lowers the top's lines against the substrate's own by roughly 0.2 eV, which can be most of a shift.", "r²SCAN": 0.42, "HSE06": 0.46, "PBEsol": 0.37}], "agreement": {"margin": 0.1, "all methods": {"on_each_member's_sign": {"agree": 2, "disagree": 0}, "on_each_pair's_order": {"agree": 0, "disagree": 0, "too_close_to_tell": 1}}, "HSE06 against r²SCAN": {"on_each_member's_sign": {"agree": 2, "disagree": 0}, "on_each_pair's_order": {"agree": 0, "disagree": 0, "too_close_to_tell": 1}, "mean_difference": 0.05, "mean_absolute_difference_as_percent_of_the_mean_size": 11.4, "mean_absolute_difference_in_changes_between_members_as_percent_of_their_mean_size": null}, "PBEsol against r²SCAN": {"on_each_member's_sign": {"agree": 2, "disagree": 0}, "on_each_pair's_order": {"agree": 0, "disagree": 0, "too_close_to_tell": 1}, "mean_difference": -0.055, "mean_absolute_difference_as_percent_of_the_mean_size": 12.5, "mean_absolute_difference_in_changes_between_members_as_percent_of_their_mean_size": null}}}]}